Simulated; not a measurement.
{"formula": "Mg2SiO4", "space_group": "Pnma", "property": "band gap under pressure", "method": {"name": "r²SCAN, from cells of slightly less and more volume with the shape and atoms relaxed, at 0 K", "program": "our DFT code", "known_error": "In our tests of r²SCAN on nine mostly stiff crystals without moments, the gap's dE/d ln V was on average 1.0 eV from the measured one and its dE/dP 7 meV per GPa, though a soft crystal's error per GPa can be many times that."}, "notes": ["The remaining notes are on the crystal's structure and ground state.", "The gap in r²SCAN is typically 20 to 30% too narrow, by our tests."], "caution": "The crystal's structure or ground state is in some doubt; see the notes after the results.", "values": {"gap_slope_with_pressure_meV_per_GPa": 51.8, "gap_slope_with_log_volume_eV": -6.72, "least_direct_gap_slope_with_log_volume_eV": -6.72, "hydrostatic_bulk_modulus_GPa": 130}, "measured": ["The measured bulk modulus is 128.8 GPa, at room temperature, from the elastic constants, on a single crystal (quoted by Lin and Chen, European Journal of Mineralogy, 2011).", "Crystals usually soften as they warm, so a modulus that is measured at room temperature tends to lie below the true one at 0 K.", "Measured: bulk modulus 127.3 GPa (300 K, isothermal, isotropic average).", "Measured: bulk modulus 128.6 GPa (300 K, adiabatic).", "Measured: bulk modulus 128.6 GPa (forsterite, 298 K, adiabatic)."], "structure": {"cell": {"a": 10.183, "b": 5.974, "c": 4.752}, "sites": [["Mg", "4a", 0, 0, 0], ["Mg", "4c", 0.2233, 0.25, 0.4911], ["Si", "4c", 0.4062, 0.25, 0.9259], ["O", "4c", 0.0535, 0.25, 0.722], ["O", "4c", 0.4084, 0.25, 0.266], ["O", "8d", 0.163, 0.5326, 0.2765]], "relaxed_in": "r²SCAN", "starting_structure": "a measured one from the Crystallography Open Database"}, "ground_state": {"method": "r²SCAN", "program": "our DFT code", "energy_above_hull_meV_per_atom": 0, "band_gap_eV": 5.66, "magnetic_order": "none"}, "notes_on_the_results": {"notes": ["With 2% less and more volume (steps of 0.02 in ln V), and the shape and atoms relaxed, the pressure changes by +2.71 and −2.48 GPa, which is a bulk modulus of 130 GPa. Each 1% of volume changes a by 0.43%, b by 0.34% and c by 0.22%.", "The r²SCAN gap changes by +135 meV when squeezed and by −133 meV when stretched, so dE/d ln V is −6.72 eV and dE/dP is 51.8 meV per GPa.", "The gap stays direct, so the least direct gap has nearly the same slope.", "The remaining notes are on the crystal's structure and ground state.", "Only estimates put some other structures of this formula higher, so one may still be lower. They rest partly on a stored DFT result in ABINIT's r²SCAN, shifted by a fit to the scale of our DFT code's r²SCAN, and partly on structures that a learned potential relaxed, and DFT didn't."]}, "run_times": {"this_property": ["Our DFT code, r²SCAN relaxation in a fixed cell, 6 runs (28 atoms, 140 k-points): from 24 s (5 steps) to 64 s (3 steps) on 16 vCPUs (AMD EPYC), summing to 3.7 min.", "Our DFT code, r²SCAN single point with band energies, 3 runs (28 atoms, 36 k-points): from 8 s to 12 s (both of those: bands at 72 k-points) on 16 vCPUs (AMD EPYC), summing to 28 s.", "Together these used 67 vCPU-minutes."]}}